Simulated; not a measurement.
{"formula": "V2PTe2", "space_group": "R-3m", "property": "magnetic ordering temperature, exchange couplings and magnons", "method": {"name": "r²SCAN linear response, with a classical Monte Carlo", "program": "The DFT code and UppASD 6.0.2"}, "notes": ["The spins are turned slightly, with all the electrons free to relax, and the energy is mapped on E = −Σ J e·e over pairs of unit vectors, so a positive J favours parallel spins.", "The model leaves out anisotropy, which can hold a collinear order against a small gain.", "The Curie–Weiss temperature is much rougher than an ordering temperature, and can have the wrong sign where couplings compete.", "A coupling's neighbours are the number of such pairs that an atom of its first site has, on average.", "The values leave out spin–orbit coupling.", "The remaining notes are on the crystal's structure and ground state.", "r²SCAN+rVV10 can give a metal moments that are too large, or that the real one lacks, and can choose the wrong order."], "caution": "Some of these results are doubtful; see the notes after them.", "structure": {"cell": {"a": 3.598, "c": 28.517}, "sites": [["V", "6c", 0, 0, 0.3753], ["P", "3a", 0, 0, 0], ["Te", "6c", 0, 0, 0.2286]], "relaxed_in": "r²SCAN+rVV10", "starting_structure": "a calculated one from the Alexandria database"}, "values": {"neel_temperature_K": null, "mean_field_temperature_K": null, "curie_weiss_temperature_K": -144, "model_keeps_the_order": false, "magnon_bandwidth_meV": null, "mean_spins_with_what_they_induce_μB": {"V": 1.27}, "chief_couplings": [{"pair": "V–V", "distance_Å": 3.17, "neighbours": 1, "spins": "opposed", "J_meV": -49.4}, {"pair": "V–V", "distance_Å": 3.17, "neighbours": 2, "spins": "parallel", "J_meV": 6.2}, {"pair": "V–V", "distance_Å": 3.6, "neighbours": 2, "spins": "parallel", "J_meV": 22.4}, {"pair": "V–V", "distance_Å": 3.6, "neighbours": 4, "spins": "opposed", "J_meV": -9.9}, {"pair": "V–V", "distance_Å": 4.79, "neighbours": 2, "spins": "opposed", "J_meV": -15.1}, {"pair": "V–V", "distance_Å": 4.79, "neighbours": 1, "spins": "opposed", "J_meV": -9.9}, {"pair": "V–V", "distance_Å": 6.23, "neighbours": 6, "spins": "67% opposed", "J_meV": 3.8}, {"pair": "V–V", "distance_Å": 7.2, "neighbours": 2, "spins": "parallel", "J_meV": 3.2}, {"pair": "V–V", "distance_Å": 7.2, "neighbours": 4, "spins": "parallel", "J_meV": 0.2}, {"pair": "V–V", "distance_Å": 7.86, "neighbours": 2, "spins": "opposed", "J_meV": 3.0}, {"pair": "V–V", "distance_Å": 7.86, "neighbours": 2, "spins": "parallel", "J_meV": -1.5}, {"pair": "V–V", "distance_Å": 7.86, "neighbours": 2, "spins": "parallel", "J_meV": -0.2}, {"pair": "V–V", "distance_Å": 9.46, "neighbours": 2, "spins": "opposed", "J_meV": -0.42}, {"pair": "V–V", "distance_Å": 9.46, "neighbours": 2, "spins": "parallel", "J_meV": 0.15}, {"pair": "V–V", "distance_Å": 9.46, "neighbours": 2, "spins": "parallel", "J_meV": -0.06}]}, "ground_state": {"method": "r²SCAN+rVV10", "program": "dft", "energy_above_hull_meV_per_atom": 102, "magnetic_order": "antiferromagnetic", "kind_of_order_is_decided_in_this_method": false}, "notes_on_the_results": {"notes": ["In this calculation it is a metal.", "All of one atom's couplings add up to: V +174 meV. In such a sum each counts as positive where it favours this order. The model fades them out between 12 and 24 Å, and each sum is of the faded ones, though the chief couplings are given whole. Pairs that the crystal's symmetry relates have different couplings in this order, which no Heisenberg model on a rigid lattice would give. One cause may be that the order strains the cell, so that the pairs' lengths differ from those listed by up to 0.18 Å. The couplings are therefore averaged for all but the magnons, and then add up to: V +21.3 meV. In the model, parallel spins lie 29 meV per spin above this order, with the structure held.", "Cooled in UppASD, the model ends in another collinear order, 45 meV per spin below this order. That gain is 80.9% of the cooled state's energy. In that state the V–V pairs at 3.17 Å that are parallel in this order have a mean cosine of −1.00, and the V–V pairs at 6.23 Å that are opposed in this order have a mean cosine of +1.00.", "In a classical Monte Carlo (UppASD) the cooled state orders at 307 K, against 430 K in mean field. Since that state isn't the collinear order that was calculated, neither of its temperatures is given as a value. Couplings from small turns may not hold so far from the calculated order, so they suggest only that turning some spins would lower it. In one direction its order has next to no stiffness, since its layers or chains are hardly coupled or since couplings cancel, and a lone layer or chain of such spins never quite orders. So the Monte Carlo's figure is only an estimate: the temperature at which the order spreads across the finite sample that was simulated, or across one of its layers. Whether and where the real crystal orders would depend on its anisotropy and on quantum fluctuations, which are left out.", "The response is on a k-mesh of 432 points, with a smearing of 0.1 eV.", "A metal's distant couplings converge slowly. In our test on 142 metals of up to 16 atoms, by the force theorem, a k-mesh 1.5 times as fine, with the couplings faded out by 36 Å, changed the mean-field temperature by a median 1%. It changed those stiffnesses and magnon speeds that we would give as values by a median 3%, and one in ten by over 14%, and it reversed the order's stability against small turns in 9 of the metals.", "The remaining notes are on the crystal's structure and ground state.", "The magnetic order is undecided, since the states that were compared may fill their orbitals differently.", "In its magnetic order, a distortion strains the crystal by up to 2.8%, which is averaged out in the structure that is given."]}, "run_times": {"this_property": ["r²SCAN single point (10 atoms, 72 k-points, spin-polarised, light settings): 11 s on 4 vCPUs (AMD EPYC).", "r²SCAN single point with exchange couplings (10 atoms, 432 k-points, spin-polarised): 32 min on 8 vCPUs (Intel Xeon).", "UppASD, classical Heisenberg Monte Carlo temperature scan with the model's ground state and spin waves (4 spins and 2,198 couplings per cell, supercells of some thousands of spins): 22 min on 2 vCPUs (AMD EPYC).", "Together these used 5.1 vCPU-hours."]}}